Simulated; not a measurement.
{"formula": "Li6TlNbO6", "space_group": "R-3m", "property": "spin–orbit splittings at the band edges", "method": {"name": "r²SCAN with spin–orbit coupling", "program": "dft", "known_error": "In our tests on 11 semiconductors with no atom heavier than tellurium, r²SCAN's split-off energies were typically 5% under the measured ones (in Carrier and Wei, arXiv:cond-mat/0403409), while its gaps are usually too narrow, and its spin splittings have had only one test against measurement (Sakano et al., arXiv:1205.3005)."}, "notes": ["The bands, and so the gap, were made self-consistent with spin–orbit coupling, with no atom moved.", "The crystal has an inversion, which with time reversal keeps every level twofold, so no band's spins are split.", "Coordinates of k are in the reciprocal axes of the conventional cell.", "The remaining notes are on the crystal's structure and ground state.", "In a wide-gap oxide of Ti, V, Nb, Ta, Mo or W, the gap in r²SCAN is typically 0 to 15% below the measured edge of absorption, by our tests.", "With spin–orbit coupling a gap in r²SCAN is usually too narrow, so it needn't be nearer the real one than the gap without."], "structure": {"cell": {"a": 8.24, "c": 7.258}, "sites": [["Li", "18f", 0.3448, 0, 0], ["Tl", "3b", 0, 0, 0.5], ["Nb", "3a", 0, 0, 0], ["O", "18h", 0.1183, 0.8817, 0.1516]], "relaxed_in": "r²SCAN", "starting_structure": "a calculated one, made by putting other elements into a structure from the Materials Project or the Crystallography Open Database and relaxing it with the learned potential PET-OMat"}, "values": {"r²SCAN_gap_without_the_coupling_eV": 3.91, "r²SCAN_gap_with_the_coupling_eV": 3.64, "valence_top_at": "near k = (0.29, 0.42, 0.5)", "conduction_bottom_at": "zone-boundary point k = (0.5, 0, 0.5)", "valence_spin_splitting_meV": 0, "valence_spin_splitting_coefficient_α_eV_Å": 0, "conduction_spin_splitting_meV": 0, "conduction_spin_splitting_coefficient_α_eV_Å": 0}, "ground_state": {"method": "r²SCAN", "program": "dft", "energy_above_hull_meV_per_atom": 26, "magnetic_order": "none"}, "notes_on_the_results": {"notes": ["Without the coupling, the conduction edge at the zone-boundary point k = (0.5, 0, 0.5) has three levels within 645 meV. With it, the second pair of levels there lies 464 meV higher than the first, and the third 866 meV higher. The closest fit to one threefold level has a split-off energy of 511 meV. That doesn't count as a value, since levels so far apart may be unrelated, and fit by chance.", "Without the coupling, the valence edge isn't a threefold level that lies clear of the other bands, so it gets no split-off energy."]}, "run_times": {"this_property": ["r²SCAN+SOC single point with band energies (14 atoms, 80 k-points, with a search for the band edges over many further k-points): 8 s on 16 vCPUs (Intel Xeon)."]}}